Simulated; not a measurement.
{"step": "Ni(CH2CHCH2)(Cp)* → Ni(CH2CHCH2)* + (Cp)*", "covered_by": "CH3*, 6 in the cell, or 5.7 a nm²", "abbreviations": {"Cp": "cyclopentadienyl, C5H5"}, "face": "δ-Ni₂Si(100)", "about": "Part of a network of reactions for the thermal atomic layer deposition of Ni2Si on itself. The slab was cut from the crystal at rev-vdW-DF2's lattice (a = 5.016, b = 3.715, c = 7.040 Å), and is 6.9 Å thick, with its lowest 44% of atoms held and Ni outermost. In rev-vdW-DF2 it had the lowest surface energy, by only 1 to 3%, of 57 endings of 9 low-index faces that aren't polar, each in its smallest cell, at chemical potentials midway between those of the film's equilibria with its two neighbouring solids. In rev-vdW-DF2's tests of this slab with Cl, CO and an adatom, a finer k-mesh than the energies' moved an energy of adsorption by up to 0.007 eV (0.5%), a wider cell (where the site was the same) by 0.009 eV (0.7%), and more held layers by 0.07 eV (5.0%), where the percentages are of those energies' mean size. The film is taken to be this form of the crystal, though it may grow in another, or be amorphous.", "method": "Plane-wave PAW DFT in our DFT code. rev-vdW-DF2 made the structures and vibrations, from starts that learned potentials proposed, and r²SCAN+rVV10, optB88-vdW and RPBE are single points on those structures. optB88-vdW is close kin to rev-vdW-DF2, so their agreement shows little. RPBE has no dispersion, so it binds large fragments too weakly, to the slab and to each other. A star marks what is adsorbed. Energies are electronic, with no zero-point energy unless they say so. PET-MAD ran with D3 dispersion. The slab is Ni48Si24, with its lowest 32 atoms held, in a cell of 1.05 nm² by 25 Å, with a dipole correction. Its k-mesh is 2×2 shifted for structures and 3×3 for energies, which are extrapolated from a Gaussian smearing of 0.2 eV. Each energy had a search for lower electronic states. rev-vdW-DF2's also tested for a magnet, and the other methods have spin only where it found one. In a bond or a structure the slab's atoms are marked (s) and the layer's (l), and z is from the slab's highest atom under the layer alone. Atoms count as bonded within 1.22 times the sum of their covalent radii plus 0.1 Å, and hollows of different stacking aren't told apart. Wavenumbers are with the slab held still, so by the reduced mass the stretch of a bond to one of its atoms is too low, by up to about half where that atom is much the lighter. The layer is held still too, so the stretch of a heavy atom's bond to one of its light atoms can be several times too low. The layer's copies are spectators, and whatever the equation names is added to them. Every structure has that same count, which stay whole on the slab but are arranged anew, and its energy is taken against the layer alone, as its own search arranged it, which needn't be the lowest way. What is added can squeeze the spectators into the rest of a small cell, which can cost more than on a wide face at this coverage. Only a metal atom that is added, bare or in a complex, may bond to spectators, and not if one of its ligands is their like. Any other bond to one counts as another species, and so as another step. Whether such a layer would form, or last at a process's temperature, isn't tested here. Each reactant and product is at its lowest found, in a cell of its own with the whole layer. But Ni(CH2CHCH2)(Cp)* was sought by landing the free molecule, so a lower form may lie behind a barrier. A path may pass through such a form, and the values still count from the given one.", "the_layer_alone_in_rev-vdW-DF2": {"copies_by_their_bonds": {"C to 1 Ni and 1 Si": 2, "C to 2 Ni; H to 1 Ni": 2, "C to 1 Ni and 1 Si; H to 1 Ni": 2}}, "search": "The learned potential PET-MAD began 32 scans, tried tops in 80 further arrangements of the spectators, and refined the lowest. DFT tried 4 of its lowest paths, and a lower one may exist. Moves between sites, of the spectators too, are taken to be faster than the step.", "known_errors": ["Against 15 barriers of small molecules on Ru, Rh, Ir and NiAl, derived from measurements (three are those of functionals that match molecular beams, one of them RPBE), the mean absolute error was 0.41 eV (46% of the mean size) in rev-vdW-DF2, 0.50 (55%) in r²SCAN+rVV10, 0.35 (39%) in optB88-vdW and 0.16 (18%) in RPBE. On average rev-vdW-DF2 put the 7 from the gas 0.56 eV (77%) too low, the 5 splittings on the surface 0.29 eV (31%) too low and the 3 recombinations 0.28 eV (22%) too high. In rev-vdW-DF2, 29 differences between them of over 0.2 eV (0.87 on average) were 58% off, and 86% had the right sign. So rev-vdW-DF2 missed our pass mark (0.2 eV and 25%, with differences under 50% off and 85% right in sign). RPBE met it. Trends between faces are barely tested. No measured case had a halogen, a precursor or a large ligand, or was on Mo or a silicide.", "In all 26 whole reactions that were checked against tabulated enthalpies (of metal halides, carbonyls and RuO₄), all four methods put the way from the gaseous precursor to the film too far uphill, by a mean 1.6 to 1.9 eV a molecule (47% to 57% of the mean size). Their spread doesn't show this error, and how it's shared among the steps is unknown.", "That check is of clean faces. Among spectators only two values were checked, water's binding among O on Ru and CO's barrier to burning among O on Rh (with 0.44 of a layer, against the measured 0.5), and the mean absolute error was 0.18 eV (20% of the mean size) in rev-vdW-DF2, 0.33 (37%) in r²SCAN+rVV10, 0.18 (21%) in optB88-vdW and 0.27 (30%) in RPBE. These are too few for a pass.", "A lower arrangement may exist. A fragment that is no step's reactant has seldom had such a start.", "Of 161 random states and tops on covered faces, a search twice as long from another seed found one lower by over 0.1 eV for 29 (18%), by 1.12 eV at most, and only a higher one for 25. It found one for 1 of the 2 that had none.", "In 14 random cases with no spin in the narrower cells, VASP's r²SCAN+rVV10 gave the saddles' heights over their two ends within 0.008 eV of this program's on average (1.0% of their mean size), and 0.04 eV at worst."], "outcome": "On the lowest proposed path DFT found no saddle, and its products relaxed straight back to the reactants. The path may rise further, so the barrier is a lower bound for it. The top is no stationary point: DFT relaxed it with its reacting coordinates held where PET-MAD's path was highest, and with springs on any other bond within the adsorbate that was about to part.", "top_above_the_reactants_eV": {"covered": {"rev-vdW-DF2": 0.73, "r²SCAN+rVV10": 0.87, "optB88-vdW": 0.69, "RPBE": 1.16, "range": "0.47 eV, 54% of their mean size (0.18 eV without RPBE)"}, "clean": {"rev-vdW-DF2": 0.27, "r²SCAN+rVV10": 0.26, "optB88-vdW": 0.28, "RPBE": 0.19}}, "top_above_the_free_molecule_eV": {"covered": {"rev-vdW-DF2": 0.09, "r²SCAN+rVV10": 0.08, "optB88-vdW": -0.19, "RPBE": 1.82, "range": "2.01 eV, 369% of their mean size (0.28 eV without RPBE)", "signs": "differ"}, "clean": {"rev-vdW-DF2": -2.98, "r²SCAN+rVV10": -3.3, "optB88-vdW": -2.82, "RPBE": -1.1}}, "rates": {"about": "By transition-state theory, at kT/h over the highest in free energy of the top and the two sides, with no tunnelling, diffusion or count of equivalent paths. Where two fragments meet, a constant is per site, and is to be multiplied by both coverages. The adsorbate's atoms vibrate harmonically on a rigid slab, with imaginary modes and those under 50 cm⁻¹ raised to that, which understates the entropy of what is loosely bound. They leave out the layer's own vibrations and the entropy of its arrangements. The products apart have no energy here, so no rise to them is counted.", "°C": [200, 300, 400], "forward": {"rev-vdW-DF2_zero_point_change_to_the_top_eV": -0.04, "rev-vdW-DF2_prefactor_over_the_top_at_300_°C_per_s": "2.1e+12", "log10_rate_constant_per_s": {"rev-vdW-DF2": [4.9, 6.2, 7.2], "r²SCAN+rVV10": [3.5, 5.1, 6.2], "optB88-vdW": [5.4, 6.7, 7.6], "RPBE": [0.4, 2.5, 4.0], "range": [5.0, 4.2, 3.6], "range_without_RPBE": [1.9, 1.6, 1.4]}}, "from_the_gas": {"about": "Of an ideal gas that is trapped at every collision, and then either leaves or takes this step, on 15 sites a nm². It assumes a free way to where the path begins, which may be a ready hole in the layer, so the real chance may be orders of magnitude lower.", "collisions_per_site_and_s_at_10_Pa": [6300.0, 5700.0, 5300.0], "log10_chance_per_collision_if_the_way_in_is_free": {"rev-vdW-DF2": [-6.4, -6.1, -5.8], "r²SCAN+rVV10": [-6.3, -6.0, -5.7], "optB88-vdW": [-3.4, -3.6, -3.7], "RPBE": [-24.8, -21.3, -18.8], "range": [21.4, 17.7, 15.1], "range_without_RPBE": [3.0, 2.5, 2.1]}}}, "in_rev-vdW-DF2": {"apart": {"Ni(CH2CHCH2)(Cp)*": "C to 1 Ni (×2)"}, "along_the_path": {"before": {"eV_against_the_top_on_the_structures_mesh": -0.33, "parting_Ni1–C18_Å": 2.1, "bonded": "Ni to 2 Ni and 1 Si; C to 1 Ni (×2)"}, "top": {"eV_against_the_top_on_the_structures_mesh": 0.0, "parting_Ni1–C18_Å": 2.91, "bonded": "Ni to 3 Ni and 2 Si; C to 1 Ni (×2)"}}, "at_the_top": {"bonds_to_the_slab_Å": {"Ni1–Ni(s)": [2.41, 2.44, 2.63], "Ni1–Si(s)": [2.47, 2.66], "C5–Ni(s)": [2.2], "C7–Ni(s)": [2.03]}, "own_bonds_Å": {"Ni1–C2": 1.96, "C2–C5": 1.43, "C5–C7": 1.41, "C10–C12": 1.38, "C12–C14": 1.45, "C14–C16": 1.39, "C10–C18": 1.44, "C16–C18": 1.43}, "bader_charge_e": -0.3, "bader_charges_e": {"Ni1": 0.2, "C2": -0.15, "C5": -0.09, "C7": -0.13, "C10": -0.07, "C12": -0.06, "C14": -0.07, "C16": -0.07, "C18": -0.12}, "work_function_eV": {"the_layer_alone": 3.9, "with_it": 4.8}, "wavenumbers_cm-1": "26i 53 74 90 102 116 118 143 160 186 198 207 297 398 429 492 562 579 675 678 688 725 727 771 804 839 860 869 915 933 958 966 987 1003 1023 1050 1117 1193 1218 1245 1268 1331 1371 1391 1423 1472 1476 2969 3027 3046 3069 3109 3109 3115 3124 3141 3150", "to_the_nearest_spectators_Å": ["H9–H(l) 1.97", "H17–H(l) 2.02", "H19–H(l) 2.06"], "structure_Å": "Ni1 0.00 0.00 1.04; C2 0.98 -0.10 2.74; H3 0.47 0.66 3.34; H4 0.85 -1.13 3.11; C5 2.27 0.23 2.22; H6 2.53 1.30 2.21; C7 3.27 -0.71 1.93; H8 3.12 -1.75 2.24; H9 4.31 -0.38 1.96; C10 -1.88 -0.51 3.80; H11 -2.21 -1.52 3.56; C12 -1.24 -0.12 4.96; H13 -0.95 -0.77 5.79; C14 -1.03 1.31 4.90; H15 -0.56 1.91 5.68; C16 -1.54 1.78 3.70; H17 -1.57 2.82 3.39; C18 -2.06 0.66 2.98; H19 -2.72 0.73 2.11; Ni(s) 0.39 0.10 -1.37; Si(s) 0.89 -1.99 -0.48; Si(s) -1.77 0.48 -0.62; Ni(s) 2.44 -0.37 0.12; Ni(s) -0.22 2.19 0.05; H(l) 5.77 -1.68 2.23; H(l) -3.03 3.67 2.28; H(l) -4.33 1.93 1.68"}}, "notes": ["Ni(CH2CHCH2)(Cp)* is bound differently on the clean face (Ni to 3 Ni and 2 Si; C to 2 Ni; C to 1 Ni (×5)), so the two faces' values are of unlike states.", "The two faces' tops are bound in unlike ways, so their difference includes a change of path.", "In RPBE the reactant lies above the free molecule at this structure, so barriers and rates from that state mean little there."], "doubts": ["The barrier to getting through the layer from the gas has no estimate here, and may be what limits this step.", "Some of these results are doubtful; see the notes after them."], "notes_on_the_results": {"doubts": ["Ni(CH2CHCH2)(Cp)* on the clean face has a ring that lies on the slab, and holds its Ni by only one carbon, so it's well on the way to splitting."]}, "run_times": ["a search for a fragment's layers with the learned potential PET-MAD (128 atoms): 4,449 s on 16 vCPUs (AMD EPYC).", "anneals by molecular dynamics, and relaxations with a learned potential, and not DFT (96 atoms): 133 s on one shared H100.", "relaxations with a learned potential, and not DFT (96 atoms): 2 s on one shared H100.", "rev-vdW-DF2 relaxation of a slab in our DFT code, 5 runs (96 atoms): 64 to 128 s each on 16 vCPUs (AMD EPYC).", "rev-vdW-DF2 single point on a slab in our DFT code, with a search for lower electronic states, 4 runs (96 to 115 atoms): 44 to 427 s each on 16 vCPUs (AMD EPYC, Intel Xeon).", "a search for a fragment's poses with the learned potential PET-MAD (91 atoms): 1,487 s on 16 vCPUs (AMD EPYC).", "a search for a step's saddles with the learned potential PET-MAD, 2 runs (91 to 115 atoms): 764 to 3,734 s each on 16 vCPUs (AMD EPYC, Intel Xeon).", "a search for a fragment's poses among spectators with the learned potential PET-MAD (115 atoms): 1,811 s on 16 vCPUs (Intel Xeon).", "rev-vdW-DF2 search for a saddle and its ends in our DFT code, with the learned potential PET-MAD choosing the steps (115 atoms): 5,569 s on 16 vCPUs (Intel Xeon).", "r²SCAN+rVV10 single point on a slab in our DFT code, with a search for lower electronic states, 2 runs (96 to 115 atoms): 263 to 370 s each on 16 vCPUs (Intel Xeon).", "optB88-vdW single point on a slab in our DFT code, with a search for lower electronic states, 2 runs (96 to 115 atoms): 45 to 59 s each on 16 vCPUs (AMD EPYC).", "RPBE single point on a slab in our DFT code, with a search for lower electronic states, 2 runs (96 to 115 atoms): 73 to 94 s each on 16 vCPUs (Intel Xeon).", "rev-vdW-DF2 force constants of an adsorbate by finite differences in our DFT code, 4 runs (115 atoms): 322 to 813 s each on 16 vCPUs (AMD EPYC, Intel Xeon)."]}